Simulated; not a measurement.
{"formula": "Sr2AgIn", "space_group": "Fm-3m", "property": "plasma frequency and Fermi velocity", "method": {"name": "r²SCAN", "program": "The DFT code and BoltzTraP2 26.3.1", "known_error": "In our tests on 28 metals, its plasma frequencies missed the measured ones by 13% in the median and were mostly too high, most of all in the magnets Fe and FeSn, at 1.7 and 2.6 times the measured."}, "notes": ["BoltzTraP2 interpolated the bands from 145 irreducible k-points. The sums over the Fermi surface are at 300 K, without spin–orbit coupling. The plasma frequency is Drude's, unscreened. All electrons are taken to have one mean free path λ, which isn't calculated. Correlations that make electrons heavier are left out."], "structure": {"cell": {"a": 7.981}, "sites": [["Sr", "8c", 0.25, 0.25, 0.25], ["Ag", "4a", 0, 0, 0], ["In", "4b", 0.5, 0.5, 0.5]], "relaxed_in": "r²SCAN", "starting_structure": "a calculated one from the Alexandria database"}, "values": {"plasma_frequency_eV": 4.36, "rms_fermi_velocity_1e5_m_per_s": 5.57, "resistivity_times_mean_free_path_1e-16_ohm_m2": 15.3}, "ground_state": {"method": "r²SCAN", "program": "dft", "energy_above_hull_meV_per_atom": 70, "magnetic_order": "none"}, "notes_on_the_results": {"notes": ["On their own k-mesh, these sums have 0.75 states per eV and atom at the Fermi level."]}, "run_times": {"this_property": ["r²SCAN single point with band energies, 5 runs (4 atoms, 7×7×7 k-mesh): from 7 s (bands at 29 k-points) to 33 s (bands at 320 k-points) on 4 vCPUs (Intel Xeon), summing to 78 s.", "BoltzTraP2, band interpolation and Boltzmann transport, 3 runs (4 atoms, 3 bands): from 9 s (29 irreducible k-points) to 9 s (145 irreducible k-points) on 4 vCPUs (Intel Xeon), summing to 27 s.", "Together these used 7.0 vCPU-minutes."]}}